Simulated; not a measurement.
{"formula": "SrBi3Ru4O14", "space_group": "C2", "property": "electric field gradients and quadrupole couplings", "method": {"name": "r²SCAN", "program": "dft", "known_error": "In our tests on 74 crystals, none a known magnet or with a U, 83 quadrupole couplings lay typically 10% from the measured ones, but small ones can be far off, and in four salts with nearly degenerate d orbitals Fe's Mössbauer splittings were mostly 1.6 to 3 times too large."}, "notes": ["The gradients are for atoms at rest. Vzz is the tensor's principal value of largest size. A coupling is the size of eQVzz/h, for the isotope's tabulated quadrupole moment Q (Stone, IAEA, INDC(NDS)-0833, 2021, and for Bi arXiv:2503.19488). A site's number counts its element's sites in the structure's order. The gradients are calculated with harder PAW data than usual, which can change the gradients at elements other than Bi by about a tenth.", "Spin–orbit coupling is left out, which can move the gradients at and beside Bi. In our tests it moved some heavy elements' by next to nothing, and Bi's in Bi₂Se₃ by over half.", "The gradients are those of the magnetic state, whose order, uneven filling of the orbitals or slight distortion can give a site a gradient or an asymmetry that the structure's symmetry forbids. Where it makes a site's atoms differ, the largest is given. An NQR line leaves out the hyperfine field of that order, which would split it.", "The remaining notes are on the crystal's structure and ground state.", "A non-collinear magnetic order, of which none was calculated, may be lower.", "Without a U, r²SCAN can turn an insulating oxide or halide with moments into a metal.", "The magnetic orders were compared without spin–orbit coupling, which is strong on Ru, and can change which is lowest.", "r²SCAN can give a metal moments that are too large, or that the real one lacks, and can choose the wrong order."], "caution": "Some of these results are doubtful; see the notes after them.", "values": {"sites": {"Sr": {"Vzz_1e21_V_per_m2": -11.0, "asymmetry": 0.25, "isotope": "87Sr", "quadrupole_coupling_size_MHz": 81.3, "highest_NQR_line_MHz": 13.5}, "Bi1": {"Vzz_1e21_V_per_m2": -22.1, "asymmetry": 0.61, "Vzz_axis": "towards a neighbouring O", "isotope": "209Bi", "quadrupole_coupling_size_MHz": 225, "highest_NQR_line_MHz": 36.4}, "Bi2": {"Vzz_1e21_V_per_m2": -21.9, "asymmetry": 0.5, "Vzz_axis": "towards a neighbouring O", "isotope": "209Bi", "quadrupole_coupling_size_MHz": 223, "highest_NQR_line_MHz": 36.5}, "Ru1": {"Vzz_1e21_V_per_m2": -9.29, "asymmetry": 0.07, "isotope": "101Ru", "quadrupole_coupling_size_MHz": 103, "highest_NQR_line_MHz": 31.0}, "Ru2": {"Vzz_1e21_V_per_m2": -7.21, "asymmetry": 0.03, "isotope": "101Ru", "quadrupole_coupling_size_MHz": 80.2, "highest_NQR_line_MHz": 24.1}, "Ru3": {"Vzz_1e21_V_per_m2": 7.61, "asymmetry": 0.65, "isotope": "101Ru", "quadrupole_coupling_size_MHz": 84.6, "highest_NQR_line_MHz": 23.7}, "O1": {"Vzz_1e21_V_per_m2": -4.75, "asymmetry": 0.76, "isotope": "17O", "quadrupole_coupling_size_MHz": 2.94, "highest_NQR_line_MHz": 0.809}, "O2": {"Vzz_1e21_V_per_m2": 4.32, "asymmetry": 0.92, "isotope": "17O", "quadrupole_coupling_size_MHz": 2.67, "highest_NQR_line_MHz": 0.716}, "O3": {"Vzz_1e21_V_per_m2": 4.33, "asymmetry": 0.92, "isotope": "17O", "quadrupole_coupling_size_MHz": 2.68, "highest_NQR_line_MHz": 0.719}, "O4": {"Vzz_1e21_V_per_m2": 5.95, "asymmetry": 0.85, "isotope": "17O", "quadrupole_coupling_size_MHz": 3.68, "highest_NQR_line_MHz": 0.999}, "O5": {"Vzz_1e21_V_per_m2": -4.41, "asymmetry": 0.06, "isotope": "17O", "quadrupole_coupling_size_MHz": 2.73, "highest_NQR_line_MHz": 0.817}, "O6": {"Vzz_1e21_V_per_m2": -5.97, "asymmetry": 0.89, "isotope": "17O", "quadrupole_coupling_size_MHz": 3.69, "highest_NQR_line_MHz": 0.994}, "O7": {"Vzz_1e21_V_per_m2": -7.11, "asymmetry": 0.78, "isotope": "17O", "quadrupole_coupling_size_MHz": 4.4, "highest_NQR_line_MHz": 1.21}}}, "structure": {"cell": {"a": 12.665, "b": 7.347, "c": 7.313, "beta": 125.09}, "sites": [["Sr", "2a", 0, 0, 0], ["Bi", "2b", 0, 0.9782, 0.5], ["Bi", "4c", 0.2342, 0.2706, 0.9759], ["Ru", "2a", 0, 0.5033, 0], ["Ru", "2b", 0, 0.5026, 0.5], ["Ru", "4c", 0.2492, 0.7532, 0.4986], ["O", "4c", 0.0739, 0.4962, 0.8227], ["O", "4c", 0.1219, 0.7027, 0.5688], ["O", "4c", 0.127, 0.3087, 0.5794], ["O", "4c", 0.1295, 0.6956, 0.1805], ["O", "4c", 0.1305, 0.0057, 0.8705], ["O", "4c", 0.1298, 0.3091, 0.1771], ["O", "4c", 0.1733, 0.0024, 0.4317]], "relaxed_in": "r²SCAN", "starting_structure": "a guess, made by putting other elements into another crystal's structure, and relaxing or resizing it with learned potentials"}, "ground_state": {"method": "r²SCAN", "program": "dft", "energy_above_hull_meV_per_atom": 0, "magnetic_order": "ferrimagnetic"}, "notes_on_the_results": {"notes": ["By Löwdin's projections, Bi1's p orbital along the axis of Vzz holds 0.53 electrons, and the two across it 0.53 each on average; Bi2's p orbital along the axis of Vzz holds 0.54 electrons, and the two across it 0.53 each on average. These counts move charge from anions to cations, so they compare only between sites with like neighbours, and to about 0.03 electron. In our tests an imbalance of under 0.2 electron followed the gradient poorly.", "At Sr, Ru1, Ru2, Ru3, O1, O2, O3, O4, O5, O6 and O7, a coarser mesh of k-points may change the gradient by up to a quarter, or by 0.04 × 10²¹ V/m² where it is small.", "Where the asymmetry is near 1, Vzz's sign and axis say little.", "The remaining notes are on the crystal's structure and ground state.", "The crystal's relaxation began in space group P1 with 22 atoms in the primitive cell, and ended within 0.03 Å of the higher symmetry of space group C2."]}, "run_times": {"this_property": ["r²SCAN single point with electric field gradients (22 atoms, 9×9×9 k-mesh, spin-polarised, 800 eV cutoff): 12 min on 32 vCPUs (AMD EPYC).", "r²SCAN single point with electric field gradients (22 atoms, 7×7×7 k-mesh, spin-polarised, 800 eV cutoff): 17 min on 16 vCPUs (AMD EPYC).", "r²SCAN single point (22 atoms, 384 k-points, spin-polarised): 5.7 min on 16 vCPUs (AMD EPYC).", "Together these used 12 vCPU-hours."]}}